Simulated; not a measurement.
{"formula": "NbV2Mo3", "space_group": "P4/mmm", "property": "Bader charges", "method": {"name": "r²SCAN, with Bader's analysis of the density", "program": "our DFT code", "known_error": "In our tests on over 100 crystals, our DFT code's and VASP's mean charges of an element differed by 0.01 e in the median, and by about 0.3 e at most, in perchlorates, where our DFT code's match a calculation with all the electrons."}, "notes": ["A Bader charge is not an oxidation state: in a salt it's usually smaller, and in an alloy it also counts how the atoms share the space.", "Our own script averages the atoms' charges, and gives any maximum of the density on a bond between two like atoms of a non-metal or metalloid to those atoms.", "Electrons between the atoms, as in an electride, count as an atom's unless the density has a maximum there."], "values": {"mean_charges_e": {"Nb": 0.52, "V": 0.65, "Mo": -0.61}, "mean_basin_volumes_Å3": {"Nb": 14.6, "V": 11.0, "Mo": 18.0}}, "structure": {"cell": {"a": 3.114, "c": 9.342}, "sites": [["Nb", "1a", 0, 0, 0], ["V", "2g", 0, 0, 0.3372], ["Mo", "1d", 0.5, 0.5, 0.5], ["Mo", "2h", 0.5, 0.5, 0.1767]], "relaxed_in": "r²SCAN", "starting_structure": "a calculated one from the Alexandria database"}, "ground_state": {"method": "r²SCAN", "program": "our DFT code", "energy_above_hull_meV_per_atom": 28, "magnetic_order": "none"}, "run_times": {"this_property": ["Our DFT code, r²SCAN single point with Bader charges (6 atoms, 968 k-points): 18 s on 4 vCPUs (AMD EPYC)."]}}